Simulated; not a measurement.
{"material": "amorphous La₀.₇Al₀.₃O₁.₅ on SiGe", "family": "amorphous insulators on silicon, germanium and other cubic channels", "design": {"channel": "SiGe", "host": "La", "guest": "Al", "share": 0.3, "nitrogen": 0}, "what": "one periodic stack of amorphous La₀.₇Al₀.₃O₁.₅ and SiGe(001), with two interfaces", "formula": "Al14La32Ge44O85Si44", "method": "A stack is periodic, with two abrupt interfaces on SiGe(001), and has no native oxide, interlayer, hydrogen or fixed charge. The insulator has just enough extra anions to take the electrons of the faces' cut bonds. The channel is an unstrained, ordered cell of eight atoms, and not a random alloy. The insulator was melted and quenched between the faces by the learned potential PET-MAD, with every mass set to 25 u, under restraints that keep the channel whole, its back bonds free of anions, the anions apart and the film unpolarised. Then r²SCAN relaxed it for up to about eight steps at one k-point, with the channel's inner planes held, and lined up the two sides by the potentials at their atoms. The insulator's edges are medians over 6 cells of the glass alone, which PET-MAD quenched and r²SCAN relaxed. They are from PBE0 with 1/ε∞ of exact exchange, in one snapshot of PET-MAD's zero-point and 300 K vibrations. The channel's edges are HSE06's at r²SCAN's lattice, with the valence edge raised as spin–orbit coupling raises r²SCAN's. The code is our DFT code, but for the channel's lattice and spin–orbit shift and the glass's ε∞, which are VASP's.", "check_against_measurements": {"summary": "This method failed its check, against internal photoemission from one group on 12 channels and photoemission from seven groups on silicon. Between channels, a change in the insulator's conduction edge over the channel's valence edge was 0.68 eV off (root mean square), where 0.5 was allowed and predicting no change gives 0.70. A change of insulator was 0.69 eV off for electrons, against 0.64, and 0.87 for holes, against 0.92. Without silica, both were about twice as far off as predicting no change. Against internal photoemission, the conduction edges of insulators other than silica lay 0.5 eV too low on silicon, on average, and 0.5 eV too high on germanium. Barriers for holes were 0.7 eV too high on average, and Al₂O₃'s and HfO₂'s on silicon 0.9 to 2.3 eV too high. Nine of the alloy channels weren't compared, SiGe among them. The channel's gap, which the barrier for electrons subtracts, is unchecked, as are the density, the permittivity and the bonds.", "properties": {}}, "caveats": ["The potential feels no long-range field, and it sets where the ions near the interface end up, and so the interface's dipole. Melting eight pairs again in r²SCAN moved their mean barriers by up to 0.7 eV, and the standard errors leave that out.", "A stack has a gap if r²SCAN gives it over 0.3 eV at its one k-point. The others are averaged in, and the mean is unsound if they are the majority.", "By our own rule, a cell is partly crystallised if its cations' strongest Bragg peak is over half a perfect crystal's. Glassy ones have 0.15 to 0.4 of it, and some lie between.", "The hybrid's gaps of these glasses can miss those of real films by about 2 eV either way. Silica's is 9.9 eV against a measured 8.9 (Afanas'ev and Stesmans, 2000)."], "this_stack": {"electron_barrier_ev": 2.129, "hole_barrier_ev": 2.497, "r2scan_gap_at_one_k_point_ev": 1.06}, "mean_of_all_stacks": {"electron_barrier_ev": 2.36, "hole_barrier_ev": 2.265, "percent_with_a_gap": 100.0}, "partly_crystallised": false, "strongest_bragg_peak_of_the_cations": 0.176, "mean_atom_of_the_channel_faces": {"bonds_to_insulator_anions": 2.0, "bonds_to_insulator_cations": 0.0, "bonds_along_the_face": 0.0, "share_with_under_four_bonds": 0.0}, "largest_force_left_ev_angstrom": 0.319, "quench_ps": 13.8, "structure_from_learned_potential": {"lattice_angstrom": [[11.106, 0.0, 0.0], [0.0, 11.106, 0.0], [0.0, 0.0, 32.739]], "sites_fractional": [["Si", 0.9751, 0.9798, 0.428], ["Ge", 0.2636, 0.2727, 0.4203], ["Si", 0.0185, 0.5235, 0.4281], ["Ge", 0.2259, 0.7373, 0.4194], ["Si", 0.5164, 0.0333, 0.4301], ["Ge", 0.7358, 0.2355, 0.4217], ["Si", 0.4804, 0.4763, 0.4281], ["Ge", 0.7692, 0.7654, 0.4189], ["Si", 0.1159, 0.384, 0.3825], ["Ge", 0.3843, 0.1276, 0.3816], ["Si", 0.1103, 0.8796, 0.3812], ["Ge", 0.3835, 0.6229, 0.3841], ["Si", 0.6167, 0.3773, 0.3824], ["Ge", 0.8808, 0.1199, 0.3823], ["Si", 0.6129, 0.8831, 0.3859], ["Ge", 0.8882, 0.6245, 0.3801], ["Si", 0.0029, 0.2503, 0.3405], ["Ge", 0.2471, 0.0021, 0.3408], ["Si", 0.0038, 0.7512, 0.3374], ["Ge", 0.2485, 0.5029, 0.34], ["Si", 0.504, 0.2515, 0.3384], ["Ge", 0.7438, 0.9994, 0.3405], ["Si", 0.5037, 0.7517, 0.3413], ["Ge", 0.7475, 0.501, 0.3406], ["Si", 0.1223, 0.125, 0.2968], ["Ge", 0.3778, 0.375, 0.2968], ["Si", 0.1223, 0.625, 0.2968], ["Ge", 0.3778, 0.875, 0.2968], ["Si", 0.6223, 0.125, 0.2968], ["Ge", 0.8778, 0.375, 0.2968], ["Si", 0.6223, 0.625, 0.2968], ["Ge", 0.8778, 0.875, 0.2968], ["Si", 0.0027, 0.0, 0.2544], ["Ge", 0.2472, 0.25, 0.2544], ["Si", 0.0027, 0.5, 0.2544], ["Ge", 0.2472, 0.75, 0.2544], ["Si", 0.5027, 0.0, 0.2544], ["Ge", 0.7472, 0.25, 0.2544], ["Si", 0.5027, 0.5, 0.2544], ["Ge", 0.7472, 0.75, 0.2544], ["Si", 0.1223, 0.375, 0.212], ["Ge", 0.3778, 0.125, 0.212], ["Si", 0.1223, 0.875, 0.212], ["Ge", 0.3778, 0.625, 0.212], ["Si", 0.6223, 0.375, 0.212], ["Ge", 0.8778, 0.125, 0.212], ["Si", 0.6223, 0.875, 0.212], ["Ge", 0.8778, 0.625, 0.212], ["Si", 0.0027, 0.25, 0.1696], ["Ge", 0.2472, 0.0, 0.1696], ["Si", 0.0027, 0.75, 0.1696], ["Ge", 0.2472, 0.5, 0.1696], ["Si", 0.5027, 0.25, 0.1696], ["Ge", 0.7472, 0.0, 0.1696], ["Si", 0.5027, 0.75, 0.1696], ["Ge", 0.7472, 0.5, 0.1696], ["Si", 0.1223, 0.125, 0.1272], ["Ge", 0.3778, 0.375, 0.1272], ["Si", 0.1223, 0.625, 0.1272], ["Ge", 0.3778, 0.875, 0.1272], ["Si", 0.6223, 0.125, 0.1272], ["Ge", 0.8778, 0.375, 0.1272], ["Si", 0.6223, 0.625, 0.1272], ["Ge", 0.8778, 0.875, 0.1272], ["Si", 0.0125, 0.9945, 0.0854], ["Ge", 0.2453, 0.2477, 0.0817], ["Si", 0.0067, 0.4992, 0.0829], ["Ge", 0.2535, 0.7399, 0.0838], ["Si", 0.5023, 0.0031, 0.0848], ["Ge", 0.7525, 0.2427, 0.085], ["Si", 0.5089, 0.4975, 0.0863], ["Ge", 0.748, 0.7459, 0.0834], ["Si", 0.1302, 0.3834, 0.0372], ["Ge", 0.3785, 0.1188, 0.0394], ["Si", 0.1249, 0.8626, 0.0422], ["Ge", 0.3977, 0.622, 0.0418], ["Si", 0.6195, 0.3657, 0.0453], ["Ge", 0.9019, 0.131, 0.044], ["Si", 0.6251, 0.8818, 0.0434], ["Ge", 0.8758, 0.6161, 0.0399], ["Si", 0.9943, 0.2729, 0.996], ["Ge", 0.2754, 0.9576, 0.9981], ["Si", 0.9839, 0.7574, 0.0003], ["Ge", 0.294, 0.4837, 0.9952], ["Si", 0.4914, 0.2591, 0.0006], ["Ge", 0.7802, 0.9909, 0.0051], ["Si", 0.5045, 0.7648, 0.0004], ["Ge", 0.7582, 0.4635, 0.9994], ["O", 0.3021, 0.9327, 0.8534], ["O", 0.7683, 0.6054, 0.5507], ["O", 0.992, 0.7903, 0.6638], ["O", 0.5528, 0.0498, 0.6837], ["O", 0.9967, 0.2952, 0.7754], ["O", 0.8777, 0.2206, 0.5553], ["Al", 0.3689, 0.9039, 0.5891], ["O", 0.0322, 0.0442, 0.4673], ["O", 0.9572, 0.2999, 0.687], ["O", 0.3872, 0.3479, 0.98], ["La", 0.023, 0.5951, 0.7629], ["O", 0.1993, 0.3634, 0.7049], ["O", 0.0371, 0.8003, 0.5343], ["O", 0.5372, 0.5079, 0.4718], ["O", 0.7484, 0.6633, 0.8923], ["O", 0.3911, 0.8447, 0.9811], ["O", 0.6927, 0.3061, 0.6476], ["La", 0.3038, 0.7988, 0.9074], ["O", 0.225, 0.2517, 0.8348], ["Al", 0.0751, 0.4034, 0.6761], ["O", 0.9177, 0.841, 0.8957], ["O", 0.8829, 0.6184, 0.8227], ["O", 0.1753, 0.1626, 0.5438], ["O", 0.1996, 0.0085, 0.7248], ["La", 0.7293, 0.2465, 0.9224], ["O", 0.1121, 0.3905, 0.6241], ["O", 0.5891, 0.7126, 0.9646], ["Al", 0.5325, 0.2295, 0.8581], ["O", 0.7813, 0.0388, 0.9523], ["La", 0.9779, 0.9134, 0.8293], ["O", 0.3565, 0.203, 0.6733], ["Al", 0.1558, 0.5012, 0.5885], ["O", 0.3712, 0.0747, 0.7893], ["O", 0.5588, 0.3047, 0.8111], ["La", 0.4115, 0.641, 0.6367], ["La", 0.6794, 0.4849, 0.6835], ["O", 0.7259, 0.8307, 0.8258], ["O", 0.288, 0.8315, 0.6301], ["O", 0.3983, 0.3282, 0.7464], ["O", 0.5296, 0.3502, 0.8938], ["La", 0.0874, 0.859, 0.6037], ["O", 0.4497, 0.7794, 0.7821], ["La", 0.9697, 0.6221, 0.8966], ["O", 0.5785, 0.1954, 0.9689], ["O", 0.3503, 0.3147, 0.5896], ["O", 0.8238, 0.023, 0.6787], ["La", 0.0254, 0.2772, 0.5101], ["O", 0.7447, 0.2715, 0.7466], ["Al", 0.3546, 0.3495, 0.6947], ["Al", 0.8912, 0.3226, 0.7355], ["Al", 0.7425, 0.6509, 0.6018], ["O", 0.6875, 0.7995, 0.7366], ["O", 0.6411, 0.1198, 0.8712], ["Al", 0.538, 0.736, 0.7397], ["O", 0.2141, 0.5534, 0.7939], ["O", 0.1377, 0.0457, 0.8107], ["La", 0.3599, 0.3445, 0.5256], ["O", 0.0465, 0.5528, 0.6896], ["La", 0.5618, 0.1744, 0.7467], ["O", 0.6233, 0.5712, 0.8301], ["La", 0.5187, 0.2201, 0.6195], ["La", 0.2061, 0.2078, 0.7591], ["La", 0.7352, 0.49, 0.4943], ["Al", 0.7412, 0.6766, 0.8377], ["La", 0.7007, 0.1479, 0.5231], ["O", 0.8752, 0.8774, 0.443], ["O", 0.8331, 0.3513, 0.867], ["Al", 0.2074, 0.5614, 0.8475], ["O", 0.0442, 0.7059, 0.9594], ["La", 0.0049, 0.002, 0.9361], ["O", 0.5111, 0.8039, 0.8901], ["Al", 0.6503, 0.9156, 0.5767], ["La", 0.6741, 0.8925, 0.6692], ["La", 0.7475, 0.4106, 0.8069], ["La", 0.3596, 0.9798, 0.679], ["La", 0.1949, 0.6807, 0.5204], ["O", 0.1238, 0.6202, 0.4431], ["O", 0.8508, 0.4782, 0.7421], ["O", 0.6307, 0.1215, 0.4426], ["O", 0.6932, 0.9349, 0.5258], ["La", 0.4346, 0.4982, 0.7906], ["O", 0.2601, 0.8033, 0.4668], ["O", 0.2702, 0.8743, 0.5492], ["O", 0.5525, 0.2746, 0.5413], ["O", 0.3697, 0.0522, 0.6069], ["La", 0.3088, 0.348, 0.901], ["O", 0.0481, 0.2102, 0.9558], ["Al", 0.2824, 0.095, 0.8367], ["O", 0.4476, 0.4475, 0.6679], ["O", 0.1516, 0.703, 0.8647], ["La", 0.8505, 0.174, 0.6319], ["O", 0.8798, 0.8604, 0.9874], ["O", 0.1131, 0.4573, 0.8737], ["O", 0.2959, 0.5789, 0.5786], ["O", 0.2964, 0.5375, 0.9446], ["O", 0.6232, 0.0086, 0.7793], ["O", 0.6093, 0.6162, 0.628], ["O", 0.8729, 0.3493, 0.9833], ["O", 0.0703, 0.6307, 0.6042], ["La", 0.9965, 0.9471, 0.7101], ["O", 0.515, 0.8488, 0.5918], ["La", 0.0172, 0.2654, 0.8476], ["O", 0.4369, 0.0134, 0.4698], ["La", 0.1991, 0.1905, 0.6133], ["O", 0.6731, 0.0614, 0.5978], ["O", 0.3584, 0.5253, 0.8622], ["O", 0.3991, 0.1511, 0.87], ["O", 0.2222, 0.2295, 0.4702], ["O", 0.3708, 0.3841, 0.44], ["La", 0.5604, 0.5608, 0.9053], ["Al", 0.9833, 0.6374, 0.6502], ["Al", 0.7331, 0.8992, 0.7754], ["O", 0.1376, 0.4453, 0.5376], ["O", 0.0698, 0.7966, 0.7665], ["O", 0.0551, 0.0435, 0.635], ["O", 0.9677, 0.0825, 0.8758], ["O", 0.7463, 0.6826, 0.4647], ["O", 0.5544, 0.5774, 0.7384], ["O", 0.7606, 0.8122, 0.5963], ["La", 0.8397, 0.7928, 0.5187], ["O", 0.696, 0.4645, 0.9501], ["O", 0.8361, 0.5916, 0.6405], ["La", 0.2367, 0.0117, 0.4947], ["O", 0.8766, 0.9574, 0.7706], ["La", 0.7094, 0.851, 0.9181], ["O", 0.9492, 0.4735, 0.4677], ["La", 0.2586, 0.8728, 0.7815], ["La", 0.519, 0.9515, 0.8368], ["O", 0.2161, 0.9645, 0.9473], ["O", 0.7847, 0.2843, 0.471], ["O", 0.4736, 0.7906, 0.693]]}, "structure_after_r2scan": {"lattice_angstrom": [[11.106, 0.0, 0.0], [0.0, 11.106, 0.0], [0.0, 0.0, 32.739]], "sites_fractional": [["Si", 0.9724, 0.9775, 0.4248], ["Ge", 0.2614, 0.2697, 0.4236], ["Si", 0.0134, 0.519, 0.4281], ["Ge", 0.2196, 0.734, 0.4194], ["Si", 0.514, 0.0308, 0.4298], ["Ge", 0.7351, 0.2321, 0.4215], ["Si", 0.474, 0.4812, 0.4259], ["Ge", 0.7677, 0.7628, 0.418], ["Si", 0.1141, 0.3775, 0.384], ["Ge", 0.3808, 0.1279, 0.3825], ["Si", 0.1089, 0.8751, 0.38], ["Ge", 0.3773, 0.6254, 0.383], ["Si", 0.616, 0.3768, 0.3833], ["Ge", 0.8764, 0.1192, 0.3807], ["Si", 0.6118, 0.88, 0.3862], ["Ge", 0.8866, 0.6233, 0.3797], ["Si", 0.0014, 0.2491, 0.34], ["Ge", 0.2466, 0.0005, 0.3406], ["Si", 0.0015, 0.7488, 0.3365], ["Ge", 0.2449, 0.4988, 0.3403], ["Si", 0.502, 0.2508, 0.3388], ["Ge", 0.7407, 0.9964, 0.3398], ["Si", 0.5018, 0.7514, 0.3407], ["Ge", 0.7463, 0.4991, 0.3403], ["Si", 0.1223, 0.125, 0.2968], ["Ge", 0.3778, 0.375, 0.2968], ["Si", 0.1223, 0.625, 0.2968], ["Ge", 0.3778, 0.875, 0.2968], ["Si", 0.6223, 0.125, 0.2968], ["Ge", 0.8778, 0.375, 0.2968], ["Si", 0.6223, 0.625, 0.2968], ["Ge", 0.8778, 0.875, 0.2968], ["Si", 0.0027, 0.0, 0.2544], ["Ge", 0.2472, 0.25, 0.2544], ["Si", 0.0027, 0.5, 0.2544], ["Ge", 0.2472, 0.75, 0.2544], ["Si", 0.5027, 0.0, 0.2544], ["Ge", 0.7472, 0.25, 0.2544], ["Si", 0.5027, 0.5, 0.2544], ["Ge", 0.7472, 0.75, 0.2544], ["Si", 0.1223, 0.375, 0.212], ["Ge", 0.3778, 0.125, 0.212], ["Si", 0.1223, 0.875, 0.212], ["Ge", 0.3778, 0.625, 0.212], ["Si", 0.6223, 0.375, 0.212], ["Ge", 0.8778, 0.125, 0.212], ["Si", 0.6223, 0.875, 0.212], ["Ge", 0.8778, 0.625, 0.212], ["Si", 0.0027, 0.25, 0.1696], ["Ge", 0.2472, 0.0, 0.1696], ["Si", 0.0027, 0.75, 0.1696], ["Ge", 0.2472, 0.5, 0.1696], ["Si", 0.5027, 0.25, 0.1696], ["Ge", 0.7472, 0.0, 0.1696], ["Si", 0.5027, 0.75, 0.1696], ["Ge", 0.7472, 0.5, 0.1696], ["Si", 0.1223, 0.125, 0.1272], ["Ge", 0.3778, 0.375, 0.1272], ["Si", 0.1223, 0.625, 0.1272], ["Ge", 0.3778, 0.875, 0.1272], ["Si", 0.6223, 0.125, 0.1272], ["Ge", 0.8778, 0.375, 0.1272], ["Si", 0.6223, 0.625, 0.1272], ["Ge", 0.8778, 0.875, 0.1272], ["Si", 0.0097, 0.9968, 0.0856], ["Ge", 0.245, 0.2481, 0.082], ["Si", 0.0047, 0.5007, 0.0828], ["Ge", 0.2522, 0.7414, 0.0844], ["Si", 0.5007, 0.0039, 0.0849], ["Ge", 0.7503, 0.2451, 0.0853], ["Si", 0.5077, 0.4986, 0.0864], ["Ge", 0.7481, 0.746, 0.0836], ["Si", 0.129, 0.3838, 0.0375], ["Ge", 0.3768, 0.1201, 0.0393], ["Si", 0.122, 0.8632, 0.0432], ["Ge", 0.3948, 0.6241, 0.0423], ["Si", 0.6178, 0.3672, 0.0451], ["Ge", 0.8979, 0.1332, 0.044], ["Si", 0.6237, 0.8815, 0.0437], ["Ge", 0.8739, 0.6174, 0.0389], ["Si", 0.9913, 0.2745, 0.9966], ["Ge", 0.2685, 0.9608, 0.9994], ["Si", 0.9827, 0.7612, 0.0002], ["Ge", 0.2928, 0.4855, 0.9957], ["Si", 0.4891, 0.2613, 0.0004], ["Ge", 0.7782, 0.9916, 0.0059], ["Si", 0.4987, 0.7683, 0.001], ["Ge", 0.7558, 0.4641, 0.999], ["O", 0.2928, 0.9422, 0.8553], ["O", 0.7503, 0.6082, 0.5499], ["O", 0.9878, 0.7949, 0.658], ["O", 0.527, 0.0569, 0.6823], ["O", 0.9769, 0.2948, 0.7754], ["O", 0.8602, 0.2161, 0.5557], ["Al", 0.3556, 0.8976, 0.5892], ["O", 0.0352, 0.0476, 0.4619], ["O", 0.9421, 0.3088, 0.6856], ["O", 0.3829, 0.3494, 0.981], ["La", 0.0127, 0.6017, 0.7612], ["O", 0.18, 0.3738, 0.7099], ["O", 0.0188, 0.804, 0.5324], ["O", 0.5231, 0.5233, 0.4698], ["O", 0.7382, 0.6728, 0.8908], ["O", 0.3843, 0.8486, 0.983], ["O", 0.6779, 0.3078, 0.6473], ["La", 0.2959, 0.8049, 0.9083], ["O", 0.2131, 0.2609, 0.8365], ["Al", 0.0647, 0.4091, 0.6766], ["O", 0.9089, 0.8508, 0.8933], ["O", 0.8709, 0.6251, 0.8213], ["O", 0.1225, 0.1113, 0.5449], ["O", 0.1819, 0.008, 0.7284], ["La", 0.7263, 0.2475, 0.9204], ["O", 0.119, 0.3929, 0.6267], ["O", 0.579, 0.7171, 0.9641], ["Al", 0.5226, 0.2385, 0.8578], ["O", 0.7735, 0.0398, 0.9534], ["La", 0.9489, 0.9356, 0.8268], ["O", 0.3261, 0.2068, 0.6729], ["Al", 0.1491, 0.4932, 0.5864], ["O", 0.3542, 0.0821, 0.7903], ["O", 0.5465, 0.3112, 0.8106], ["La", 0.4001, 0.6386, 0.6356], ["La", 0.6771, 0.4875, 0.6829], ["O", 0.7126, 0.8379, 0.8232], ["O", 0.2722, 0.8236, 0.6287], ["O", 0.3847, 0.3336, 0.7452], ["O", 0.5223, 0.3562, 0.8941], ["La", 0.0759, 0.8782, 0.5995], ["O", 0.4246, 0.7681, 0.7779], ["La", 0.9605, 0.6352, 0.8946], ["O", 0.5747, 0.1992, 0.9681], ["O", 0.3587, 0.2823, 0.5779], ["O", 0.8093, 0.0221, 0.6732], ["La", 0.0133, 0.2604, 0.5073], ["O", 0.7264, 0.2836, 0.7428], ["Al", 0.3313, 0.3535, 0.6944], ["Al", 0.8771, 0.3275, 0.7344], ["Al", 0.7312, 0.6556, 0.601], ["O", 0.667, 0.804, 0.7338], ["O", 0.629, 0.1251, 0.8702], ["Al", 0.5199, 0.736, 0.7361], ["O", 0.2026, 0.5664, 0.7937], ["O", 0.1205, 0.0555, 0.8154], ["La", 0.3731, 0.3881, 0.5234], ["O", 0.0373, 0.5612, 0.6867], ["La", 0.544, 0.1823, 0.7463], ["O", 0.6114, 0.5797, 0.8288], ["La", 0.5001, 0.2131, 0.6252], ["La", 0.1904, 0.2073, 0.759], ["La", 0.7166, 0.4804, 0.4965], ["Al", 0.7298, 0.6846, 0.8361], ["La", 0.6848, 0.1563, 0.523], ["O", 0.872, 0.8779, 0.4415], ["O", 0.8171, 0.3599, 0.8655], ["Al", 0.1984, 0.5699, 0.8473], ["O", 0.0402, 0.7135, 0.9583], ["La", 0.9957, 0.008, 0.9346], ["O", 0.5017, 0.8129, 0.89], ["Al", 0.6355, 0.9192, 0.5747], ["La", 0.6495, 0.8986, 0.6662], ["La", 0.7334, 0.4188, 0.8051], ["La", 0.3299, 0.9783, 0.6784], ["La", 0.1739, 0.6829, 0.5205], ["O", 0.121, 0.6144, 0.4427], ["O", 0.8418, 0.4845, 0.7409], ["O", 0.6282, 0.12, 0.4418], ["O", 0.6791, 0.9413, 0.5244], ["La", 0.4201, 0.5094, 0.7884], ["O", 0.2492, 0.8011, 0.4668], ["O", 0.2616, 0.8643, 0.5483], ["O", 0.5762, 0.3311, 0.5289], ["O", 0.347, 0.0448, 0.6076], ["La", 0.2993, 0.3543, 0.9], ["O", 0.0465, 0.2127, 0.9566], ["Al", 0.2692, 0.1036, 0.8379], ["O", 0.4227, 0.4442, 0.6642], ["O", 0.1481, 0.7122, 0.865], ["La", 0.8358, 0.1817, 0.6304], ["O", 0.8799, 0.8654, 0.988], ["O", 0.1005, 0.4689, 0.8734], ["O", 0.2935, 0.5587, 0.572], ["O", 0.2963, 0.5409, 0.9453], ["O", 0.6011, 0.0112, 0.7775], ["O", 0.6016, 0.6231, 0.6299], ["O", 0.871, 0.3515, 0.9832], ["O", 0.0691, 0.6275, 0.5991], ["La", 0.9817, 0.9476, 0.7065], ["O", 0.5036, 0.8498, 0.5919], ["La", 0.0041, 0.2766, 0.8475], ["O", 0.4366, 0.01, 0.4699], ["La", 0.186, 0.1933, 0.6055], ["O", 0.6504, 0.066, 0.5965], ["O", 0.3483, 0.5306, 0.8617], ["O", 0.3893, 0.16, 0.8702], ["O", 0.2269, 0.2307, 0.4748], ["O", 0.3661, 0.3878, 0.4389], ["La", 0.5536, 0.5644, 0.9044], ["Al", 0.9803, 0.6418, 0.645], ["Al", 0.7124, 0.9038, 0.7723], ["O", 0.1252, 0.4134, 0.5405], ["O", 0.0499, 0.8046, 0.767], ["O", 0.0609, 0.0478, 0.6399], ["O", 0.9357, 0.1021, 0.8782], ["O", 0.7404, 0.6789, 0.4629], ["O", 0.5437, 0.5779, 0.7347], ["O", 0.7461, 0.8167, 0.5946], ["La", 0.8203, 0.7928, 0.517], ["O", 0.6947, 0.4697, 0.9498], ["O", 0.8318, 0.5944, 0.6371], ["La", 0.2316, 0.0085, 0.4946], ["O", 0.8534, 0.9672, 0.7664], ["La", 0.6966, 0.8576, 0.9181], ["O", 0.9448, 0.4687, 0.4675], ["La", 0.2398, 0.8706, 0.7852], ["La", 0.5066, 0.9645, 0.8376], ["O", 0.2081, 0.9696, 0.9491], ["O", 0.7909, 0.2737, 0.4706], ["O", 0.455, 0.7914, 0.6901]]}, "definitions": "The barrier for holes is the channel's valence edge less the insulator's, and that for electrons is the insulator's conduction edge less the channel's. By our own rule, the glass's valence edge passes over one filled level for every 20 anions, which in oxides usually puts it 0.2 to 0.7 eV under the highest, and with nitrogen can put it further. Its conduction edge passes over up to as many empty levels that are spread over fewer than ten atoms.", "run_times": ["r²SCAN and HSE06 on the channel's crystal in our DFT code (8 atoms): 40 s on 16 vCPUs (AMD EPYC).", "melt, quench and vibrations of the glass with PET-MAD, 6 runs (100 atoms): 1,392 to 1,941 s each on 4 vCPUs (AMD EPYC).", "r²SCAN relaxation of the glass in our DFT code, 6 runs (100 atoms): 110 to 1,092 s each on 16 vCPUs (AMD EPYC, Intel Xeon).", "levels of the glass in our DFT code, once with HSE06 and twice with dielectric-dependent PBE0, 6 runs (100 atoms): 223 to 820 s each on 16 vCPUs (AMD EPYC, Intel Xeon).", "melt and quench of the insulator on the channel with PET-MAD, 10 runs (219 atoms): 545 to 1,950 s each on 16 vCPUs (AMD EPYC, Intel Xeon).", "r²SCAN relaxation of the stack in our DFT code, 10 runs (219 atoms): 144 to 429 s each on 16 vCPUs (AMD EPYC, Intel Xeon)."]}